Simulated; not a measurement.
{"material": "amorphous La₀.₆Al₀.₄O₁.₅ on Ge", "family": "amorphous insulators on silicon, germanium and other cubic channels", "design": {"channel": "Ge", "host": "La", "guest": "Al", "share": 0.4, "nitrogen": 0}, "what": "band alignment of amorphous La₀.₆Al₀.₄O₁.₅ and Ge(001), as the mean of 10 stacks", "method": "A stack is periodic, with two abrupt interfaces on Ge(001), and has no native oxide, interlayer, hydrogen or fixed charge. The insulator has just enough extra anions to take the electrons of the faces' cut bonds. The insulator was melted and quenched between the faces by the learned potential PET-MAD, with every mass set to 25 u, under restraints that keep the channel whole, its back bonds free of anions, the anions apart and the film unpolarised. Then r²SCAN relaxed it for up to about eight steps at one k-point, with the channel's inner planes held, and lined up the two sides by the potentials at their atoms. The insulator's edges are medians over 6 cells of the glass alone, which PET-MAD quenched and r²SCAN relaxed. They are from PBE0 with 1/ε∞ of exact exchange, in one snapshot of PET-MAD's zero-point and 300 K vibrations. The channel's edges are HSE06's at r²SCAN's lattice, with the valence edge raised as spin–orbit coupling raises r²SCAN's. The code is our DFT code, but for the channel's lattice and spin–orbit shift and the glass's ε∞, which are VASP's. The optical permittivity is from r²SCAN in VASP.", "check_against_measurements": {"summary": "This method failed its check, against internal photoemission from one group on 12 channels and photoemission from seven groups on silicon. Between channels, a change in the insulator's conduction edge over the channel's valence edge was 0.68 eV off (root mean square), where 0.5 was allowed and predicting no change gives 0.70. A change of insulator was 0.69 eV off for electrons, against 0.64, and 0.87 for holes, against 0.92. Without silica, both were about twice as far off as predicting no change. Against internal photoemission, the conduction edges of insulators other than silica lay 0.5 eV too low on silicon, on average, and 0.5 eV too high on germanium. Barriers for holes were 0.7 eV too high on average, and Al₂O₃'s and HfO₂'s on silicon 0.9 to 2.3 eV too high. Nine of the alloy channels weren't compared, SiGe among them. The channel's gap, which the barrier for electrons subtracts, is unchecked, as are the density, the permittivity and the bonds.", "properties": {}}, "caveats": ["The potential feels no long-range field, and it sets where the ions near the interface end up, and so the interface's dipole. Melting eight pairs again in r²SCAN moved their mean barriers by up to 0.7 eV, and the standard errors leave that out.", "A stack has a gap if r²SCAN gives it over 0.3 eV at its one k-point. The others are averaged in, and the mean is unsound if they are the majority.", "By our own rule, a cell is partly crystallised if its cations' strongest Bragg peak is over half a perfect crystal's. Glassy ones have 0.15 to 0.4 of it, and some lie between.", "The hybrid's gaps of these glasses can miss those of real films by about 2 eV either way. Silica's is 9.9 eV against a measured 8.9 (Afanas'ev and Stesmans, 2000)."], "against_photoemission": "This very pair wasn't compared. In the check's Hf₂La₂O₇ on Ge, the insulator's conduction edge over the channel's valence edge is 0.71 eV above one group's measured value, and the barrier for holes is 0.65 eV below what follows from that group's gap of the insulator. This design may miss by another amount.", "percent_of_stacks_with_a_gap": 90.0, "channel_gap_ev": 0.618, "values": {"electron_barrier_ev": 3.033, "hole_barrier_ev": 2.317, "insulator_gap_ev": 5.968, "density_g_cm3": 5.11, "optical_permittivity": 3.589}, "standard_errors_of_sampling": {"electron_barrier_ev": 0.086, "hole_barrier_ev": 0.086, "insulator_gap_ev": 0.063, "density_g_cm3": 0.045, "optical_permittivity": 0.035}, "standard_deviation_between_stacks_ev": 0.235, "with_the_glass_edges_from": {"r2scan": {"electron_barrier_ev": 2.406, "hole_barrier_ev": 1.133}, "hse06": {"electron_barrier_ev": 2.723, "hole_barrier_ev": 1.841}, "dielectric_dependent_pbe0_at_rest": {"electron_barrier_ev": 3.158, "hole_barrier_ev": 2.385}}, "partly_crystallised_but_counted_with_the_rest": {"stacks": "0 of 10", "cells_of_the_glass": "0 of 6"}, "definitions": "The barrier for holes is the channel's valence edge less the insulator's, and that for electrons is the insulator's conduction edge less the channel's. By our own rule, the glass's valence edge passes over one filled level for every 20 anions, which in oxides usually puts it 0.2 to 0.7 eV under the highest, and with nitrogen can put it further. Its conduction edge passes over up to as many empty levels that are spread over fewer than ten atoms.", "run_times": ["r²SCAN and HSE06 on the channel's crystal in our DFT code (8 atoms): 44 s on 16 vCPUs (Intel Xeon).", "melt, quench and vibrations of the glass with PET-MAD, 6 runs (100 atoms): 806 to 864 s each on 4 vCPUs (Intel Xeon).", "r²SCAN relaxation of the glass in our DFT code, 6 runs (100 atoms): 93 to 363 s each on 16 vCPUs (AMD EPYC, Intel Xeon).", "levels of the glass in our DFT code, once with HSE06 and twice with dielectric-dependent PBE0, 6 runs (100 atoms): 216 to 385 s each on 16 vCPUs (AMD EPYC).", "melt and quench of the insulator on the channel with PET-MAD, 10 runs (229 atoms): 502 to 1,513 s each on 16 vCPUs (AMD EPYC, Intel Xeon).", "r²SCAN relaxation of the stack in our DFT code, 10 runs (229 atoms): 319 to 1,309 s each on 16 vCPUs (AMD EPYC, Intel Xeon)."]}